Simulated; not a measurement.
{"formula": "Na3Mg2P5O16", "space_group": "P2/c", "property": "refractive index and optical absorption", "method": {"name": "r²SCAN by independent particles, moved to HSE06's gap, without excitons, local fields, phonons or spin–orbit coupling", "program": "dft", "known_error": "In our tests on 54 crystals with direct gaps over 1.2 eV, it missed the refractive index measured below the gap by 3% on average, while Abbe numbers were about a quarter too high, and absorption near the edge was often only half the measured."}, "notes": ["The onsets share the error of HSE06's gap. In our tests on 19 crystals other than halides to which it gave over 6 eV, HSE06 missed the measured gap, mostly an edge of absorption, by 0.65 eV on average, and was usually too narrow.", "The remaining notes are on the crystal's structure and ground state.", "The gap in r²SCAN is typically 20 to 30% too narrow, by our tests."], "values": {"refractive_index_at_long_wavelengths": 1.53, "electronic_permittivity": 2.33, "refractive_index_at_589_nm": 1.54, "refractive_index_at_589_nm_by_polarisation": {"at 25° from c": 1.53, "along b": 1.53, "at 25° from a": 1.55}, "birefringence_at_long_wavelengths": 0.015, "birefringence_at_589_nm": 0.015, "abbe_number": 83, "onset_of_direct_absorption_at_1_per_μm_eV": 7.75, "onset_above_band_gap_eV": 0.99, "onset_of_direct_absorption_at_10_per_μm_eV": 9.17, "direct_absorption_at_589_nm_per_μm": 0, "efficiency_of_an_ideal_solar_cell_0.5_μm_thick_by_direct_absorption_percent": 0.0}, "structure": {"cell": {"a": 5.174, "b": 6.85, "c": 18.6, "beta": 90.11}, "sites": [["Na", "2e", 0, 0.0315, 0.25], ["Na", "4g", 0.248, 0.3543, 0.4677], ["Mg", "4g", 0.2304, 0.1779, 0.9085], ["P", "2f", 0.5, 0.7425, 0.25], ["P", "4g", 0.257, 0.4739, 0.63], ["P", "4g", 0.2735, 0.1214, 0.083], ["O", "4g", 0.016, 0.432, 0.891], ["O", "4g", 0.1004, 0.0254, 0.6197], ["O", "4g", 0.1573, 0.2165, 0.0165], ["O", "4g", 0.2884, 0.2993, 0.1438], ["O", "4g", 0.3059, 0.4022, 0.7103], ["O", "4g", 0.3386, 0.1465, 0.8019], ["O", "4g", 0.4478, 0.064, 0.4268], ["O", "4g", 0.4629, 0.3971, 0.5806]], "relaxed_in": "r²SCAN", "starting_structure": "a measured one from the Crystallography Open Database"}, "ground_state": {"method": "r²SCAN", "program": "dft", "energy_above_hull_meV_per_atom": 0, "magnetic_order": "none"}, "notes_on_the_results": {"notes": ["Every transition is moved up by 1.11 eV, which makes the least direct gap 7.00 eV, as in HSE06. The band gap in HSE06 is 6.76 eV, and without phonons nothing is absorbed between the two.", "The transition across r²SCAN's least direct gap, at Γ, is weak: its Kane energy 2|p|²/m is 0.13 eV, as a mean over polarisations. That is summed over the 2 transitions within about 0.03 eV of the lowest. The first transition at that point whose mean Kane energy is 1 eV or more lies 1.17 eV higher.", "Direct absorption that is under 1 per μm, but can still matter in a thick piece, begins at the least direct gap of 7.00 eV.", "Some polarisation reaches 1 per μm at 7.52 eV, and at 7.86 eV all of them do, a spread of 0.33 eV. The first polarisation lies at 40° from a and the last along b, 90° apart.", "Up to 14 eV, the mean ε₂, smoothed by 0.1 eV, has a peak of 3.1 at 12.0 eV."]}, "run_times": {"this_property": ["HSE06 single point with band energies (52 atoms, 12 k-points, bands at 6 k-points): 34 s on 32 vCPUs (AMD EPYC).", "r²SCAN single point with independent-particle optics (52 atoms, 24 k-points, 12-point k-mesh for the optics, 323 bands, k·p interpolation between the k-points): 43 s on 16 vCPUs (AMD EPYC).", "r²SCAN single point with independent-particle optics (52 atoms, 24 k-points, 1 k-point for the optics, 101 empty bands): 24 s on 16 vCPUs (AMD EPYC).", "Together these used 36 vCPU-minutes."]}}